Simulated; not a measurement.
{"formula": "BaV7O9", "space_group": "P4/mmm", "property": "orbital make-up of the electronic states", "method": {"name": "r²SCAN+U (U = 1 eV on V), with Löwdin's projections of the states", "program": "our DFT code", "known_error": "In our tests on eleven compounds of Cr to Ni, VASP's U, which acts on other orbitals than our DFT code's, gave the d states 1 to 9 points more of the valence edge, in one made the lowest empty state another band's, and moved the d states' centre up by up to 0.4 eV and the anion's p down by up to 0.6 in the five where those were compared, while another choice of orbitals often changes a share by 10 to 60% of itself."}, "notes": ["Our DFT code projects the states on free atoms' orbitals, made orthogonal by Löwdin's method, and our own script averages over energy, so counts and shares are approximate.", "A shell's centre is the mean energy of the middle 80% of its filled states, over all its element's atoms, and its marks are the means around their 10% and 90% points. Its count includes its share of the bonds, so a formally empty shell has one too.", "What a shell has below the lowest energy that is counted, as in the 2s bands of N, O and F, is left out, so its count can be short.", "Energies are from the Fermi level, and states are counted down to −12 eV, or −17 for Ba 5p. A shell may have gaps between its marks, so its centre is a mean and needn't be a level. Weight in a distant band can pull a mark far out, and the centre too.", "The U lowers the filled states of the shell that it acts on and raises the empty ones, so these figures depend on its size.", "Densities of states are of both spins, and are converged to about 5%, except beside narrow peaks and in dips. Those at the Fermi level are averaged over about 0.1 eV, so beside a steep edge they take in its tail.", "The rest of the states lies in shells that aren't named, such as most elements' outer s, or in no orbital, as between the atoms. Most metals' empty p shells aren't projected on, so their neighbours' counts and shares take in part of that weight.", "The empty d shell of Ba is projected on for the shares, and not for the counts.", "The d shell of Ba is wide enough to take in part of the neighbours' states, so its weight at the Fermi level can be too high.", "These states are calculated without spin–orbit coupling, which would split Ba 5p.", "The remaining notes are on the crystal's structure and ground state.", "r²SCAN+U can choose the wrong magnetic order, or give one to a crystal that really has none."], "caution": "The crystal's structure or ground state is in some doubt; see the notes after the results.", "structure": {"cell": {"a": 3.992, "c": 12.031}, "sites": [["Ba", "1a", 0, 0, 0], ["V", "1d", 0.5, 0.5, 0.5], ["V", "2h", 0.5, 0.5, 0.163], ["V", "4i", 0, 0.5, 0.3331], ["O", "1c", 0.5, 0.5, 0], ["O", "2e", 0, 0.5, 0.5], ["O", "2g", 0, 0, 0.3361], ["O", "4i", 0, 0.5, 0.174]], "relaxed_in": "r²SCAN+U (U = 1 eV on V)", "starting_structure": "a guess, made by putting other elements into another crystal's structure, and relaxing or resizing it with learned potentials"}, "values": {"filled_shells": {"Ba 5p": {"electrons_per_atom": 5.9, "centre_eV": -12.56, "lower_mark_eV": -12.8, "upper_mark_eV": -11.0}, "V 3d": {"electrons_per_atom": 3.4, "centre_eV": -2.94, "lower_mark_eV": -6.6, "upper_mark_eV": -0.7}, "O 2p": {"electrons_per_atom": 5.0, "centre_eV": -5.24, "lower_mark_eV": -7.1, "upper_mark_eV": -3.1}}, "states_at_the_fermi_level_per_eV_per_atom": 0.13, "mean_states_per_eV_per_atom_in_ranges_from_the_fermi_level": {"−1.5 to 0 eV": 0.31, "−0.3 to 0 eV": 0.13, "0 to 0.3 eV": 0.22, "0 to 1.5 eV": 0.45}, "shares_at_the_fermi_level_percent": {"V 3d": 90, "O 2p": 9, "the rest": 1}, "states_at_the_fermi_level_per_eV_per_atom_of_its_element": {"Ba 5d": 0.008, "V 3d": 0.29, "O 2p": 0.023}}, "ground_state": {"method": "r²SCAN+U", "program": "our DFT code", "energy_above_hull_meV_per_atom": 186, "magnetic_order": "antiferromagnetic", "kind_of_order_is_decided_in_this_method": false}, "notes_on_the_results": {"notes": ["Within 1.5 eV of the Fermi level the density of states, per eV and atom and averaged over about 0.1 eV, is highest (0.62) at −0.85 eV. It stays above half of that from −1.23 to −0.53 eV. Within 1.5 eV of the Fermi level it is lowest (0.13) at −0.05 eV.", "The remaining notes are on the crystal's structure and ground state.", "The lowest calculated mixture of competing phases rests on the fitted energy of V, with which that metal's compounds are usually off by 0.1 eV for each of its atoms, and seldom by over 0.3. Alloys and other metal-rich compounds of V are left out in r²SCAN+U, and one of them might lower the mixture.", "The magnetic order is undecided, since the states that were compared may fill their orbitals differently.", "In its magnetic order, a distortion shifts atoms by up to 0.04 Å, which is averaged out in the structure that is given.", "The electrons with a U may settle in several states, and this is the lowest that a search found in this cell.", "The crystal comes out as a metal with its U, which suits insulators: a U favours moments, and an order of charges or orbitals that would open a gap can be missed."]}, "run_times": {"this_property": ["Our DFT code, r²SCAN+U single point with density of states, 2 runs (34 atoms, 243 k-points, 867-point k-mesh for the density of states, spin-polarised): 3.0 to 3.3 min each on 16 vCPUs (AMD EPYC).", "Of these, the runs added for the analysis of the shells (methods run: r²SCAN+U) used 49 vCPU-minutes.", "Of these, the runs added for the analysis of the Fermi level (methods run: r²SCAN+U) used 53 vCPU-minutes.", "A calculation may also rest on runs that weren't added for it."]}}